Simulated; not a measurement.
{"formula": "KCrP2S7", "space_group": "C2", "property": "electronic permittivity and Born charges", "method": {"name": "HSE06 perturbation theory, with the ions held, on the structure from r²SCAN, in its magnetic order", "program": "dft", "known_error": "In our tests of HSE06 on 15 magnetic insulators, beside four in which it gave no value or didn't finish, the electronic permittivity was typically 6% from the measured one, and no crystal's mean error was much over 10%, except in two compounds of Eu, whose values were 20 and 51% too high."}, "notes": ["The indices and the reflectance, at normal incidence, hold well below the gap and above the vibrations, and the polarisability is by Clausius and Mossotti's relation. A single permittivity is a mean over directions, and the single index and the reflectance follow from the mean electronic permittivity. The principal indices are listed lowest first, and the birefringence is their spread.", "Tensors have x along a and y in the plane of a and b, and a Born tensor is that of the atom at its site's listed position, with a row for each direction of the field. An element's sites are numbered in the structure's order.", "The structure's stability wasn't tested in HSE06.", "The remaining notes are on the crystal's structure and ground state.", "r²SCAN can choose the wrong magnetic order, or give one to a crystal that really has none."], "caution": "The crystal's structure or ground state is in some doubt; see the notes after the results.", "structure": {"cell": {"a": 8.581, "b": 9.698, "c": 6.406, "beta": 97.12}, "sites": [["K", "2a", 0, 0, 0], ["Cr", "2b", 0, 0.3949, 0.5], ["P", "4c", 0.2028, 0.7406, 0.5777], ["S", "2b", 0, 0.8685, 0.5], ["S", "4c", 0.1476, 0.5666, 0.7236], ["S", "4c", 0.1629, 0.3664, 0.2215], ["S", "4c", 0.1794, 0.2249, 0.6754]], "relaxed_in": "r²SCAN", "starting_structure": "a measured one from the Crystallography Open Database"}, "values": {"electronic_permittivity": 4.63, "refractive_index": 2.15, "principal_refractive_indices": [1.896, 2.21, 2.328], "birefringence": 0.432, "reflectance_below_the_gap": 0.134, "electronic_polarisability_Å3_per_formula_unit": 34.6, "electronic_permittivity_tensor": [[5.42, 0, 0.01], [0, 4.88, 0], [0.01, 0, 3.59]], "born_charges_e": [{"site": "K", "mean": 1.39, "tensor": [[1.34, 0, -0.03], [0, 1.22, 0], [-0.04, 0, 1.61]]}, {"site": "Cr", "mean": 2.15, "tensor": [[2.97, 0, 0.18], [0, 2.59, 0], [-0.17, 0, 0.9]]}, {"site": "P", "mean": 2.76, "tensor": [[4.01, 0.2, -0.51], [1.06, 3.03, -0.97], [-0.17, -0.2, 1.25]]}, {"site": "S1", "mean": -1.33, "tensor": [[-2.48, 0, -0.22], [0, -1.01, 0], [-0.16, 0, -0.48]]}, {"site": "S2", "mean": -1.35, "tensor": [[-1.23, -0.84, -0.07], [-0.87, -2.27, 0.25], [-0.06, 0.2, -0.55]]}, {"site": "S3", "mean": -1.28, "tensor": [[-1.97, 0.52, 0.1], [0.55, -0.96, 0.08], [0.07, 0.25, -0.91]]}, {"site": "S4", "mean": -1.25, "tensor": [[-1.72, 0.43, 0.51], [0.61, -1.2, 0.13], [0.34, 0.11, -0.81]]}]}, "ground_state": {"method": "r²SCAN", "program": "dft", "energy_above_hull_meV_per_atom": 0, "magnetic_order": "antiferromagnetic"}, "notes_on_the_results": {"notes": ["The remaining notes are on the crystal's structure and ground state.", "Without a U, the gap in r²SCAN of a compound with moments on an open d shell can be several times too narrow."]}, "run_times": {"this_property": ["HSE06 single point (22 atoms, 12 k-points, spin-polarised): 58 s on 16 vCPUs (AMD EPYC).", "HSE06 DFPT permittivity and Born charges with their ground state (22 atoms, 12 k-points, further k-points of its own for the field's response, spin-polarised): 6.5 min on 32 vCPUs (AMD EPYC).", "Together these used 3.8 vCPU-hours."]}}